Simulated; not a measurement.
{"formula": "Mg2Si", "space_group": "Fm-3m", "property": "effective masses", "method": {"name": "r²SCAN without spin–orbit coupling or phonons, as the bare bands' conductivity masses, averaged over each edge's carriers at 300 K", "program": "The DFT code and BoltzTraP2 26.3.1", "known_error": "In our tests against HSE06 with spin–orbit coupling, r²SCAN's mean masses were 8% off for the electrons of 12 semiconductors and 13% off for the holes of nine, which were mostly too light."}, "notes": ["The distance to the next band is the least at one k-point, among the states within 0.1 eV of the edge."], "caution": "The crystal's structure or ground state is in some doubt; see the notes after the results.", "structure": {"cell": {"a": 6.338}, "sites": [["Mg", "8c", 0.25, 0.25, 0.25], ["Si", "4a", 0, 0, 0]], "relaxed_in": "r²SCAN", "starting_structure": "a measured one from the Crystallography Open Database"}, "values": {"electron_mass_mₑ": 0.29, "electron_density_of_states_mass_mₑ": 0.61, "effective_density_of_conduction_states_at_300_K_per_cm3": 1.2e+19, "conduction_bottom_at": "X", "distance_to_the_next_conduction_band_eV": 0.28, "hole_mass_mₑ": 0.38, "hole_density_of_states_mass_mₑ": 1.9, "effective_density_of_valence_states_at_300_K_per_cm3": 6.5e+19, "valence_top_at": "Γ", "distance_to_the_next_valence_band_eV": 0.0}, "measured": ["Measured: electron mass 0.46 m_e (density-of-states).", "Measured: electron mass 0.46 m_e.", "Measured: hole mass 0.9 m_e (CaF2 type, two degenerate upper valence bands, single value).", "Measured: hole mass 0.87 m_e.", "Measured: hole mass 0.87 m_e (quoted from Madelung's handbook)."], "ground_state": {"method": "r²SCAN", "program": "dft", "energy_above_hull_meV_per_atom": 0, "magnetic_order": "none"}, "notes_on_the_results": {"notes": ["Three bands meet at the valence top.", "The remaining notes are on the crystal's structure and ground state.", "In r²SCAN, a gap as narrow as this crystal's is often half the real one, or less."]}, "run_times": {"this_property": ["r²SCAN single point with band energies, 6 runs (3 atoms, 7×7×7 k-mesh): from 2 s (bands at 35 k-points) to 7 s (bands at 320 k-points) on 4 vCPUs, summing to 30 s.", "BoltzTraP2, band interpolation and Boltzmann transport (3 atoms, 5 bands, 634 irreducible k-points): 37 s on 4 vCPUs (AMD EPYC).", "Together these used 4.5 vCPU-minutes."]}}